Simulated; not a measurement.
{"formula": "SeO2", "space_group": "Pmc2_1", "property": "band gap", "method": {"name": "HSE06, without phonons or spin–orbit coupling, but for the values that name the coupling", "program": "dft"}, "notes": ["HSE06's band edges were sought on its k-mesh, at points where the ground state's bands lie at or near their edges, and where its own levels pointed to a narrower gap. So a place that symmetry doesn't fix is usually taken from those bands, and is only rough.", "Coordinates of k are in the reciprocal axes of the conventional cell."], "structure": {"cell": {"a": 5.082, "b": 4.488, "c": 7.329}, "sites": [["Se", "2a", 0, 0.1265, 0], ["Se", "2b", 0.5, 0.2542, 0.3788], ["O", "2a", 0, 0.268, 0.205], ["O", "2b", 0.5, 0.3907, 0.9222], ["O", "4c", 0.2506, 0.1493, 0.5427]], "relaxed_in": "r²SCAN+rVV10", "starting_structure": "a calculated one from the Materials Project"}, "values": {"band_gap_eV": 5.2, "gap_type": "indirect", "valence_top_at": "zone-boundary point k = (0.5, 0, 0)", "conduction_bottom_at": "near k = (0, 0.12, 0)", "least_direct_gap_eV": 5.45, "least_direct_gap_at": "near k = (0, 0.12, 0)", "band_gap_with_spin_orbit_eV": 5.17}, "ground_state": {"method": "r²SCAN+rVV10", "program": "dft", "energy_above_hull_meV_per_atom": 0, "band_gap_eV": 4.15, "magnetic_order": "none"}, "notes_on_the_results": {"notes": ["The gap with spin–orbit coupling is HSE06's, less the 0.03 eV that the coupling takes from the gap in r²SCAN on this structure."], "on_the_method": {"known_error": "In our tests on crystals other than halides to which it gave 4 to 6 eV, HSE06 missed 14 measured band gaps by 0.4 eV on average, nearly always too narrow, and 28 edges of absorption by as much, either way."}}, "run_times": {"this_property": ["HSE06 single point with band energies (12 atoms, 54 k-points, bands at 5 k-points): 56 s on 16 vCPUs (AMD EPYC).", "r²SCAN single point, 2 runs (12 atoms): 14 s (72 k-points) and 30 s (240 k-points) on 4 vCPUs (Intel Xeon).", "r²SCAN single point with band energies, 2 runs (12 atoms, 72 k-points): 9 s (bands at 21 k-points) and 21 s (bands at 91 k-points) on 4 vCPUs (AMD EPYC).", "r²SCAN+SOC single point with band energies (12 atoms, 72 k-points, with a search for the band edges): 3.2 min on 16 vCPUs (AMD EPYC).", "Together these used 71 vCPU-minutes.", "Of these, the runs added for a study of the band edges with spin–orbit coupling used 56 vCPU-minutes."]}}